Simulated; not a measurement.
{"formula": "ScMg2Rh3", "space_group": "P-3m1", "property": "orbital make-up of the electronic states", "method": {"name": "r²SCAN, with Löwdin's projections of the states", "program": "our DFT code", "known_error": "In our tests on 61 crystals, our DFT code and VASP agreed within 0.05 eV on a centre and 1 point on a share nine times in ten, but another choice of orbitals often changes a share by 10 to 60% of itself, and typically moves a centre by 0.1 eV, or by 0.3 for an early metal's d and 0.7 for a metal's p."}, "notes": ["Our DFT code projects the states on free atoms' orbitals, made orthogonal by Löwdin's method, and our own script averages over energy, so counts and shares are approximate.", "A shell's centre is the mean energy of the middle 80% of its filled states, over all its element's atoms, and its marks are the means around their 10% and 90% points. Its count includes its share of the bonds, so a formally empty shell has one too.", "Energies are from the Fermi level, and states are counted down to −12 eV, or −17 for Sc 3d. A shell may have gaps between its marks, so its centre is a mean and needn't be a level. Weight in a distant band can pull a mark far out, and the centre too.", "Densities of states are of both spins, and are converged to about 5%, except beside narrow peaks and in dips. Those at the Fermi level are averaged over about 0.1 eV, so beside a steep edge they take in its tail.", "The rest of the states lies in shells that aren't named, such as most elements' outer s, or in no orbital, as between the atoms. Most metals' empty p shells aren't projected on, so their neighbours' counts and shares take in part of that weight.", "The d shell of Sc is wide enough to take in part of the neighbours' states, so its weight in the filled states and at the Fermi level can be too high."], "values": {"filled_shells": {"Sc 3d": {"electrons_per_atom": 1.8, "centre_eV": -2.38, "lower_mark_eV": -3.9, "upper_mark_eV": -0.8}, "Rh 4d": {"electrons_per_atom": 8.7, "centre_eV": -2.07, "lower_mark_eV": -3.5, "upper_mark_eV": -0.9}}, "states_at_the_fermi_level_per_eV_per_atom": 0.4, "mean_states_per_eV_per_atom_in_ranges_from_the_fermi_level": {"−1.5 to 0 eV": 1.12, "−0.3 to 0 eV": 0.42, "0 to 0.3 eV": 0.4, "0 to 1.5 eV": 0.28}, "shares_at_the_fermi_level_percent": {"Rh 4d": 55, "Sc 3d": 9, "the rest": 35}, "states_at_the_fermi_level_per_eV_per_atom_of_its_element": {"Sc 3d": 0.23, "Rh 4d": 0.44}}, "structure": {"cell": {"a": 4.43, "c": 5.396}, "sites": [["Sc", "1a", 0, 0, 0], ["Mg", "2d", "1/3", "2/3", 0.3386], ["Rh", "1b", 0, 0, 0.5], ["Rh", "2d", "1/3", "2/3", 0.8324]], "relaxed_in": "r²SCAN", "starting_structure": "a calculated one from the Alexandria database"}, "ground_state": {"method": "r²SCAN", "program": "our DFT code", "energy_above_hull_meV_per_atom": 0, "magnetic_order": "none"}, "notes_on_the_results": {"notes": ["Within 1.5 eV of the Fermi level the density of states, per eV and atom and averaged over about 0.1 eV, is highest (2.20) at the lower end of that range. Within 1.5 eV of the Fermi level it is lowest (0.17) at +1.10 eV."]}, "run_times": {"this_property": ["Our DFT code, r²SCAN single point with density of states (6 atoms, 567 k-points, 3,468-point k-mesh for the density of states): 30 s on 4 vCPUs (AMD EPYC)."]}}